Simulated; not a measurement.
{"formula": "V3W3Al", "space_group": "P-1", "property": "Bader charges", "method": {"name": "r²SCAN, with Bader's analysis of the density", "program": "our DFT code", "known_error": "In our tests on over 100 crystals, our DFT code's and VASP's mean charges of an element differed by 0.01 e in the median, and by about 0.3 e at most, in perchlorates, where our DFT code's match a calculation with all the electrons."}, "notes": ["Sites are numbered by element in the order of the structure's list, and are given only where an element's atoms differ by 0.05 e or more.", "A Bader charge is not an oxidation state: in a salt it's usually smaller, and in an alloy it also counts how the atoms share the space.", "Our own script averages the atoms' charges, and gives any maximum of the density on a bond between two like atoms of a non-metal or metalloid to those atoms.", "Electrons between the atoms, as in an electride, count as an atom's unless the density has a maximum there.", "The values leave out spin–orbit coupling."], "caution": "The crystal's structure or ground state is in some doubt; see the notes after the results.", "values": {"mean_charges_e": {"V": 0.52, "W": -0.82, "Al": 0.91}, "charges_of_unlike_sites_e": {"V1": 0.58, "V2": 0.45, "V3": 0.52, "W1": -0.93, "W2": -0.6, "W3": -0.93}, "mean_basin_volumes_Å3": {"V": 11.6, "W": 19.3, "Al": 9.8}}, "structure": {"cell": {"a": 5.091, "b": 6.738, "c": 6.745, "alpha": 99.08, "beta": 101.98, "gamma": 110.57}, "sites": [["V", "2i", 0.0839, 0.4662, 0.3215], ["V", "2i", 0.2135, 0.4005, 0.961], ["V", "2i", 0.3415, 0.8109, 0.108], ["W", "2i", 0.0915, 0.9686, 0.8297], ["W", "2i", 0.2117, 0.8915, 0.4577], ["W", "2i", 0.3563, 0.324, 0.6083], ["Al", "2i", 0.4989, 0.2447, 0.2401]], "relaxed_in": "r²SCAN", "starting_structure": "a calculated one from the Alexandria database"}, "ground_state": {"method": "r²SCAN", "program": "our DFT code", "energy_above_hull_meV_per_atom": 111, "magnetic_order": "antiferromagnetic", "kind_of_order_is_decided_in_this_method": false}, "notes_on_the_results": {"notes": ["The remaining notes are on the crystal's structure and ground state.", "The magnetic order is undecided, since the lowest states are too close to rank with confidence. DFT often gives a metal weak moments that the real one lacks, so this one's may not be real."]}, "run_times": {"this_property": ["Our DFT code, r²SCAN single point with Bader charges (14 atoms, 480 k-points, spin-polarised): 8.3 min on 16 vCPUs (Intel Xeon)."]}}